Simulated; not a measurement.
{"formula": "Ni2GaO4", "space_group": "Fd-3m", "property": "surface energy and work function", "of": {"face": "(1 1 0)", "termination": "half a plane of O, with half a plane of NiO at 0.12 Å and NiGaO2 at 1.53 Å beneath it as cut"}, "method": {"name": "r²SCAN on a slab", "program": "dft", "known_error": "In our r²SCAN tests on four faces of Fe and Ni, work functions were 0.25 to 1.0 eV too low, and Fe's mean surface energy matched measurement; other magnets' are untested."}, "notes": ["The slab was started in the crystal's magnetic order, and no other was tried at the face.", "The surface stress is rough: in our test on one face of a metal, it went from 0.8 to 1.9 N/m with the mesh and the thickness.", "The moments are sizes, for each element's outermost atoms, however deep those lie. Each is within a sphere whose radius is about 0.4 of its atom's shortest bond, so a change in that bond at the face changes the value by that alone.", "The cut isn't flat, but goes round some atoms.", "The cut breaks 16.9 Ni–O (1.99 Å) and 4.2 Ga–O (1.87 Å) bonds per nm², for the two new faces together.", "The slab's atoms weren't shaken in DFT, so any distortion that orders the orbitals at the face may have been missed. In our tests with a U on six faces whose ions have a choice of orbitals, shaking lowered two surface energies, by 12 and 23%.", "The slab is bare and stoichiometric. A learned potential (PET-OMat) chose its cut and starting positions, from which r²SCAN relaxed it. A reconstruction may have been missed, and no other thickness was tried.", "The remaining notes are on the crystal's structure and ground state.", "Without a U, r²SCAN can turn an insulating oxide or halide with moments into a metal.", "r²SCAN can give a metal moments that are too large, or that the real one lacks, and can choose the wrong order."], "caution": "Some of these results are doubtful; see the notes after them.", "structure": {"origin_choice": 2, "cell": {"a": 8.191}, "sites": [["Ni", "16c", 0, 0, 0], ["Ga", "8b", 0.375, 0.375, 0.375], ["O", "32e", 0.2431, 0.2431, 0.2431]], "relaxed_in": "r²SCAN", "starting_structure": "a calculated one from the Open Quantum Materials Database", "slab": {"atoms": 56, "thickness_A": 11.6, "surface_cell": {"a": 5.79, "b": 8.19, "gamma": 90.0}}}, "values": {"surface_energy_J_per_m2": 1.68, "work_function_eV": 5.81, "tensile_surface_stress_averaged_over_directions_N_per_m": -0.2, "outer_atoms_move_out_from_slab_middle_A": {"O": -0.1}, "moment_within_spheres_of_topmost_atoms_μB": {"Ni": 1.46}, "their_moment_within_spheres_in_the_crystal_μB": {"Ni": 1.33}}, "ground_state": {"method": "r²SCAN", "program": "dft", "energy_above_hull_meV_per_atom": 15, "magnetic_order": "ferromagnetic"}, "notes_on_the_results": {"notes": ["In r²SCAN+U (U = 2.4 eV on Ni) the crystal is a metal. Here it's relaxed and cut without the U, which our slabs keep only for closed shells, or for magnets with a clear gap. The slab's d or f electrons may still have settled in other orbitals than the crystal's, which isn't checked directly.", "Another cut of this face gives 1.7 J/m², as the mean of its two sides.", "The remaining notes are on the crystal's structure and ground state.", "Learned potentials relaxed some other structures of this formula and put them higher, and DFT didn't calculate them, so one may still be lower."]}, "run_times": {"this_property": ["The learned potential PET-OMat, first guess at the structure, which DFT may not use (14 atoms): 9 s on 4 vCPUs (AMD EPYC).", "The learned potential PET-OMat, screening and relaxations of candidate slabs, 4 runs: from 78 s (at most 96 atoms, 1 face) to 3.7 min (at most 134 atoms, 2 faces) on 16 vCPUs, summing to 11 min.", "r²SCAN relaxation in a fixed cell, 5 runs (spin-polarised, cell with vacuum): from 75 s (42 atoms, 49 k-points, 6 steps) to 4.9 min (84 atoms, 25 k-points, 7 steps) on 16 vCPUs, summing to 17 min.", "r²SCAN single point, 9 runs (spin-polarised): from 64 s (14 atoms, 1,400 k-points) to 6.5 min (84 atoms, 60 k-points, cell with vacuum) on 16 vCPUs, summing to 34 min.", "r²SCAN single point (14 atoms, 1,600 k-points, spin-polarised): 2.0 min on 4 vCPUs (Intel Xeon 6975P-C).", "r²SCAN single point (56 atoms, 70 k-points, spin-polarised, cell with vacuum): 7 s on one H100 GPU.", "r²SCAN single point, 2 runs (spin-polarised): 1.8 min (14 atoms, 1,610 k-points) and 3.6 min (56 atoms, 70 k-points, cell with vacuum) on 16 vCPUs (AMD EPYC).", "r²SCAN relaxation in a fixed cell, 2 runs (56 atoms, 35 k-points, spin-polarised, cell with vacuum): 2.5 min (6 steps) and 3.7 min (9 steps) on 16 vCPUs.", "Together these used 20 vCPU-hours and 7 s of an H100.", "These runs were for 7 cuts of its faces together."]}}